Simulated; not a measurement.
{"formula": "Nb2Co3Ni3", "space_group": "Pmmm", "property": "electric field gradients and quadrupole couplings", "method": {"name": "r²SCAN", "program": "our DFT code", "known_error": "In our tests on 74 crystals, none a known magnet or with a U, 83 quadrupole couplings lay typically 10% from the measured ones, but small ones can be far off, and in four salts with nearly degenerate d orbitals Fe's Mössbauer splittings were mostly 1.6 to 3 times too large."}, "notes": ["The gradients are for atoms at rest. Vzz is the tensor's principal value of largest size. A coupling is the size of eQVzz/h, for the isotope's tabulated quadrupole moment Q (Stone, IAEA, INDC(NDS)-0833, 2021). A site's number counts its element's sites in the structure's order.", "The gradients are those of the magnetic state, whose order, uneven filling of the orbitals or slight distortion can give a site a gradient or an asymmetry that the structure's symmetry forbids. Where it makes a site's atoms differ, the largest is given. An NQR line leaves out the hyperfine field of that order, which would split it.", "The remaining notes are on the crystal's structure and ground state.", "r²SCAN puts the magnetic metals Cr, Fe and Co too low in energy beside many of their compounds, so one that has been made can seem unstable, most of all where that element is among its competing phases.", "r²SCAN can give a metal moments that are too large, or that the real one lacks, and can choose the wrong order."], "caution": "Some of these results are doubtful; see the notes after them.", "values": {"sites": {"Nb": {"Vzz_1e21_V_per_m2": 0.34, "asymmetry": 0.89, "Vzz_axis": "along c", "isotope": "93Nb", "quadrupole_coupling_size_MHz": 2.67, "highest_NQR_line_MHz": 0.414}, "Co1": {"Vzz_1e21_V_per_m2": 1.58, "asymmetry": 0.36, "isotope": "59Co", "quadrupole_coupling_size_MHz": 16.0, "highest_NQR_line_MHz": 3.38}, "Co2": {"Vzz_1e21_V_per_m2": -2.21, "asymmetry": 0.04, "isotope": "59Co", "quadrupole_coupling_size_MHz": 22.4, "highest_NQR_line_MHz": 4.8}, "Co3": {"Vzz_1e21_V_per_m2": 1.24, "asymmetry": 0.17, "isotope": "59Co", "quadrupole_coupling_size_MHz": 12.6, "highest_NQR_line_MHz": 2.69}, "Ni1": {"Vzz_1e21_V_per_m2": -2.81, "asymmetry": 0.01, "isotope": "61Ni", "quadrupole_coupling_size_MHz": 11.0, "highest_NQR_line_MHz": 5.5}, "Ni2": {"Vzz_1e21_V_per_m2": -1.86, "asymmetry": 0.01, "isotope": "61Ni", "quadrupole_coupling_size_MHz": 7.28, "highest_NQR_line_MHz": 3.64}}}, "structure": {"cell": {"a": 3.626, "b": 3.694, "c": 7.096}, "sites": [["Nb", "2q", 0, 0, 0.2466], ["Co", "1b", 0.5, 0, 0], ["Co", "1d", 0.5, 0, 0.5], ["Co", "1e", 0, 0.5, 0], ["Ni", "1g", 0, 0.5, 0.5], ["Ni", "2t", 0.5, 0.5, 0.2496]], "relaxed_in": "r²SCAN", "starting_structure": "a calculated one from the Alexandria database"}, "ground_state": {"method": "r²SCAN", "program": "our DFT code", "energy_above_hull_meV_per_atom": 52, "magnetic_order": "ferromagnetic"}, "notes_on_the_results": {"notes": ["At Nb, a coarser mesh of k-points changes the gradient by 7%.", "By Löwdin's projections, Nb's d orbitals hold 4.45 electrons, and dxy + dx²−y² − (dxz + dyz)/2 − dz² is −0.02, with z along the axis of Vzz. These counts move charge from anions to cations, so they compare only between sites with like neighbours, and to about 0.03 electron. A positive imbalance makes Vzz more positive, but uneven p orbitals, which aren't counted, often outweigh it.", "The gradient at Ni1 and Ni2 is less sure than the known error says. In our repeats of gradients over 0.3 × 10²¹ V/m² that passed our other checks, our DFT code's and VASP's sizes differed by over a quarter at 17 of 48 sites of Ni and 12 of 44 of Ir, against 4% of all others.", "At Co1, Co2, Co3, Ni1 and Ni2, a coarser mesh of k-points may change the gradient by up to a quarter, or by 0.04 × 10²¹ V/m² where it is small.", "Where the asymmetry is near 1, Vzz's sign and axis say little."]}, "run_times": {"this_property": ["Our DFT code, r²SCAN single point with electric field gradients, 2 runs (8 atoms, spin-polarised): 1.7 min (2,002 k-points) and 3.1 min (4,096 k-points) on 16 vCPUs (AMD EPYC).", "Our DFT code, r²SCAN single point (8 atoms, 1,024 k-points, spin-polarised): 76 s on 16 vCPUs (AMD EPYC).", "Together these used 97 vCPU-minutes."]}}